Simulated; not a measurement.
{"formula": "DyIrIn", "space_group": "P-62m", "property": "surface energy and work function", "of": {"face": "(1 1 -2 1)", "terminations": ["2 Ir, with 2 Dy at 0.25 Å beneath it as cut", "IrIn, with Dy at 0.49 Å beneath it as cut"]}, "method": {"name": "r²SCAN on a slab", "program": "our DFT code", "known_error": "In our r²SCAN tests, work functions were 0.2 eV too low on average and up to 0.7 (37 faces of 16 crystals), and five elements' mean surface energies within 21% of measurement; compounds' are untested."}, "notes": ["The surface stress is rough: in our test on one face of a metal, it went from 0.8 to 1.9 N/m with the mesh and the thickness.", "The cut breaks 12.9 Dy–In (3.20 to 3.30 Å), 10.0 Dy–Ir (3.00 to 3.03 Å), 7.1 Ir–In (2.74 to 2.81 Å) and 2.9 In–In (3.30 Å) bonds per nm², for the two new faces together.", "The slab's two sides differ, so its energy and stress are their means, and any pair of numbers is in the order of the terminations.", "The slab is bare and stoichiometric. A learned potential (PET-OMat) chose its cut and starting positions, from which r²SCAN relaxed it, with its middle held. A reconstruction may have been missed, and no other thickness was tried.", "The values leave out spin–orbit coupling.", "The remaining notes are on the crystal's structure and ground state.", "Dy is calculated as trivalent, with its 4f electrons held in the core, so their moment and levels are left out. Its PAW file is pslibrary's, regenerated with an added f projector that was set by agreement with VASP.", "The ground state's values with spin–orbit coupling are our DFT code's without it, plus the changes that VASP finds in r²SCAN, since our DFT code can't add it with our PAW files that hold 4f electrons in the core."], "structure": {"cell": {"a": 7.446, "c": 3.95}, "sites": [["Dy", "3f", 0.4064, 0, 0], ["Ir", "1a", 0, 0, 0], ["Ir", "2d", "1/3", "2/3", 0.5], ["In", "3g", 0.7441, 0, 0.5]], "relaxed_in": "r²SCAN", "starting_structure": "a calculated one from the Materials Project", "slab": {"atoms": 36, "thickness_A": 10.8, "surface_cell": {"a": 8.43, "b": 8.43, "gamma": 99.8}}}, "values": {"mean_surface_energy_J_per_m2": 1.21, "work_function_eV": [3.77, 3.96], "mean_tensile_surface_stress_averaged_over_directions_N_per_m": 1.3, "outer_atoms_move_out_from_slab_middle_A": [{"Ir": -0.31}, {"In": 0.08, "Ir": -0.13}]}, "ground_state": {"method": "r²SCAN", "program": "our DFT code", "energy_above_hull_meV_per_atom": 0, "magnetic_order_without_4f_moments": "none"}, "run_times": {"this_property": ["The learned potential PET-OMat, first guess at the structure, which DFT may not use (9 atoms): 12 s on 4 vCPUs (AMD EPYC).", "The learned potential PET-OMat, screening and relaxations of candidate slabs, 3 runs (at most 112 atoms): from 21 s (1 face) to 3.2 min (10 faces) on 16 vCPUs (AMD EPYC), summing to 4.1 min.", "Our DFT code, r²SCAN relaxation in a fixed cell, 3 runs (cell with vacuum): from 25 s (27 atoms, 25 k-points, 4 steps) to 98 s (36 atoms, 25 k-points, 6 steps) on 16 vCPUs, summing to 2.6 min.", "Our DFT code, r²SCAN single point, 3 runs (cell with vacuum): from 28 s (27 atoms, 64 k-points) to 83 s (36 atoms, 49 k-points) on 16 vCPUs (AMD EPYC), summing to 2.5 min.", "Our DFT code, r²SCAN single point, 3 runs (9 atoms): from 35 s (1,088 k-points) to 2.0 min (1,176 k-points) on 4 vCPUs (AMD EPYC), summing to 4.5 min.", "Together these used 2.8 vCPU-hours.", "These runs were for 3 cuts of its faces together."]}}